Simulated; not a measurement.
{"formula": "Ca5Au4", "space_group": "P2_1/c", "property": "electric field gradients and quadrupole couplings", "method": {"name": "r²SCAN", "program": "dft", "known_error": "These runs use's own PAW data, which differ from the ground state's."}, "notes": ["The gradients are for atoms at rest. Vzz is the tensor's principal value of largest size. A coupling is the size of eQVzz/h, for the isotope's tabulated quadrupole moment Q (Stone, IAEA, INDC(NDS)-0833, 2021). A site's number counts its element's sites in the structure's order.", "Spin–orbit coupling is left out, which can move the gradients at and beside Au. In our tests it moved some heavy elements' by next to nothing, and Bi's in Bi₂Se₃ by over half."], "caution": "Some of these results are doubtful; see the notes after them.", "values": {"sites": {"Ca1": {"Vzz_1e21_V_per_m2": 0.6, "asymmetry": 0.18, "isotope": "43Ca", "quadrupole_coupling_size_MHz": 0.592, "highest_NQR_line_MHz": 0.126}, "Ca2": {"Vzz_1e21_V_per_m2": 1.03, "asymmetry": 0.5, "isotope": "43Ca", "quadrupole_coupling_size_MHz": 1.02, "highest_NQR_line_MHz": 0.212}, "Ca3": {"Vzz_1e21_V_per_m2": -0.32, "asymmetry": 0.95, "isotope": "43Ca", "quadrupole_coupling_size_MHz": 0.32, "highest_NQR_line_MHz": 0.062}, "Au1": {"Vzz_1e21_V_per_m2": -13.0, "asymmetry": 0.95, "Vzz_axis": "towards a neighbouring Au", "isotope": "197Au", "quadrupole_coupling_size_MHz": 172, "highest_NQR_line_MHz": 97.8}, "Au2": {"Vzz_1e21_V_per_m2": 13.3, "asymmetry": 0.73, "Vzz_axis": "at 80° to its shortest bond (to Au)", "isotope": "197Au", "quadrupole_coupling_size_MHz": 176, "highest_NQR_line_MHz": 95.3}}}, "structure": {"cell": {"a": 8.04, "b": 8.04, "c": 7.722, "beta": 109.2}, "sites": [["Ca", "2a", 0, 0, 0], ["Ca", "4e", 0.2564, 0.1712, 0.7523], ["Ca", "4e", 0.3074, 0.6784, 0.9302], ["Au", "4e", 0.0131, 0.631, 0.1288], ["Au", "4e", 0.4183, 0.0321, 0.1425]], "relaxed_in": "r²SCAN", "starting_structure": "a measured one from the Crystallography Open Database"}, "ground_state": {"method": "r²SCAN", "program": "dft", "energy_above_hull_meV_per_atom": 0, "magnetic_order": "none"}, "notes_on_the_results": {"notes": ["By Löwdin's projections in the DFT code, Au1's d orbitals hold 9.70 electrons, and dxy + dx²−y² − (dxz + dyz)/2 − dz² is 0.00, with z along the axis of Vzz; Au2's d orbitals hold 9.71 electrons, and dxy + dx²−y² − (dxz + dyz)/2 − dz² is +0.01, with z along the axis of Vzz. These counts move charge from anions to cations, so they compare only between sites with like neighbours, and to about 0.03 electron. A positive imbalance makes Vzz more positive, but uneven p orbitals, which aren't counted, often outweigh it.", "The gradient at Au1 and Au2 is less sure than the known error says. Those of linear gold(I) were 11 to 38% too small, and those of square-planar gold(III) up to 1.9 mm/s off, most of all where the measured one is near zero.", "At Ca1, Ca2 and Ca3, a coarser mesh of k-points may change the gradient by up to a quarter, or by 0.04 × 10²¹ V/m² where it is small.", "Where the asymmetry is near 1, Vzz's sign and axis say little."]}, "run_times": {"this_property": ["r²SCAN single point with electric field gradients (18 atoms, 392 k-points): 41 s on 16 vCPUs (Intel Xeon).", "r²SCAN single point with electric field gradients on a coarser k-mesh as a check (18 atoms, 180 k-points): 3.6 min on 4 vCPUs (Intel Xeon).", "r²SCAN single point (18 atoms, 180 k-points): 27 s on 16 vCPUs (AMD EPYC).", "Together these used 33 vCPU-minutes."]}}